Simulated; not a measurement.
{"formula": "Ca3Cu2Zn2P4", "space_group": "P-3m1", "property": "surface energy and band edges", "of": {"face": "(1 0 -1 1)", "termination": "Ca (out of CaP), with Cu at 0.68 Å, P (out of CaP) at 1.54 Å and P at 1.80 Å beneath it as cut"}, "method": {"name": "r²SCAN on a slab, with HSE06 for the band edges that are marked so", "program": "dft", "known_error": "In our tests on ten faces, ionisation energies were on average 0.4 eV off in HSE06 and 0.8 in r²SCAN, and up to 1.1 and 1.7 too low (MgO), and seven faces' affinities 0.3 and 0.4 eV off on average, and up to 0.9 and 1.2; the surface energy is untested."}, "notes": ["The band edges given are the crystal's own.", "The surface stress is rough: in our test on one face of a metal, it went from 0.8 to 1.9 N/m with the mesh and the thickness.", "The cut isn't flat, but goes round some atoms.", "The cut breaks 13.2 Ca–P (2.93 to 3.04 Å), 3.3 Cu–P (2.32 Å), 3.3 Zn–P (2.42 Å) and 1.7 Zn–Zn (2.95 Å) bonds per nm², for the two new faces together.", "The Zn–Zn pairs were taken for bonds by their distances alone. Here those atoms are at most weakly bonded to each other, so those pairs are better read as contacts.", "The slab is bare and stoichiometric. A learned potential (PET-OMat) chose its cut and starting positions, from which r²SCAN relaxed it, with its middle held. A reconstruction may have been missed."], "caution": "Some of these results are doubtful; see the notes after them.", "values": {"surface_energy_J_per_m2": 1.12, "ionisation_energy_eV": 2.29, "electron_affinity_eV": 2.11, "ionisation_energy_hse06_eV": 2.33, "electron_affinity_hse06_eV": 1.68, "work_function_eV": 2.59, "gap_at_face_eV": 0.0, "tensile_surface_stress_averaged_over_directions_N_per_m": -0.4, "outer_atoms_move_out_from_slab_middle_A": {"Ca": -0.34}}, "structure": {"cell": {"a": 4.014, "c": 14.674}, "sites": [["Ca", "1a", 0, 0, 0], ["Ca", "2c", 0, 0, 0.268], ["Cu", "2d", "1/3", "2/3", 0.1352], ["Zn", "2d", "1/3", "2/3", 0.562], ["P", "2d", "1/3", "2/3", 0.3903], ["P", "2d", "1/3", "2/3", 0.8658]], "relaxed_in": "r²SCAN", "starting_structure": "a measured one from the Crystallography Open Database", "slab": {"atoms": 66, "thickness_A": 20.3, "surface_cell": {"a": 4.01, "b": 15.21, "gamma": 82.4}}}, "ground_state": {"method": "r²SCAN", "program": "dft", "energy_above_hull_meV_per_atom": 0, "magnetic_order": "none"}, "notes_on_the_results": {"notes": ["The face has states of its own at the Fermi level. Moments or a larger reconstruction could open a gap and lower the energy.", "In the slab's middle the Fermi level lies 0.3 eV under the crystal's gap. In a thick crystal, charge would pass between the face and the inside and bend the bands, so the ionisation energy and the affinity may be too low by about as much.", "HSE06 was run on a mesh that is coarse for a slab with no gap, so its band edges are less sure.", "The remaining notes are on the crystal's structure and ground state.", "In r²SCAN, a gap as narrow as this crystal's is often half the real one, or less."]}, "run_times": {"this_property": ["The learned potential PET-OMat, first guess at the structure, which DFT may not use (11 atoms): 9 s on 4 vCPUs (Intel Xeon).", "The learned potential PET-OMat, screening and relaxations of candidate slabs, 3 runs (at most 128 atoms): from 71 s (1 face) to 3.5 min (13 faces) on 16 vCPUs (AMD EPYC), summing to 6.0 min.", "r²SCAN relaxation in a fixed cell (11 atoms, 36 k-points, cell with vacuum, 3 steps): 13 s on 4 vCPUs (AMD EPYC).", "r²SCAN relaxation in a fixed cell, 6 runs (cell with vacuum): from 9 s (22 atoms, 36 k-points, 2 steps) to 2.3 min (66 atoms, 27 k-points, 5 steps) on 16 vCPUs (AMD EPYC), summing to 6.5 min.", "r²SCAN single point, 6 runs: from 7 s (11 atoms, 16 k-points, cell with vacuum) to 34 s (44 atoms, 4 k-points, cell with vacuum) on 4 vCPUs (AMD EPYC), summing to 1.7 min.", "r²SCAN single point, 6 runs: from 28 s (44 atoms, 10 k-points, cell with vacuum) to 2.3 min (66 atoms, 56 k-points, cell with vacuum) on 16 vCPUs (AMD EPYC), summing to 6.8 min.", "r²SCAN single point with band energies, 2 runs (cell with vacuum): 11 s (22 atoms, 49 k-points, bands at 16 k-points) and 93 s (66 atoms, 14 k-points, bands at 14 k-points) on 16 vCPUs (AMD EPYC).", "r²SCAN single point with band energies (11 atoms, 98 k-points, bands at 1 k-point): 9 s on 4 vCPUs (AMD EPYC).", "HSE06 single point with band energies (11 atoms, 98 k-points, bands at 1 k-point): 27 s on 16 vCPUs (AMD EPYC).", "HSE06 single point, 3 runs (cell with vacuum): from 27 s (11 atoms, 16 k-points) to 3.7 h (44 atoms, 10 k-points) on 16 vCPUs (AMD EPYC), summing to 4.1 h.", "Together these used 72 vCPU-hours.", "These runs were for 3 cuts of its faces together."]}}